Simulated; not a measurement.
{"material": "Ga0.75Sc0.25N with compensating vacancies on 2.08% of the cation sites and compensating vacancies on 2.08% of the N sites, stress-free", "series": ["Wurtzites with 1 anion vacancy and 1 cation vacancy, in a cell of 48 formula units, stress-free: the host changes", "Ga0.75Sc0.25N with n anion vacancies and n cation vacancies, in a cell of 48 formula units, stress-free: the number n changes"], "method": "Plane-wave PAW DFT in our DFT code, with static nuclei, in a neutral periodic cell of 48 formula units, Ga35Sc12N47. Structures were searched with the learned potential PET-MAD, which also proposed the steps, and relaxed on r²SCAN+rVV10's forces at the k-point (¼, ¼, ¼). Values in r²SCAN, PBEsol and LDA are each relaxed again in that functional, on its own lattice, and HSE06's are single points on the r²SCAN+rVV10 structures. Energies, gaps and charges are taken on four k-points that include Γ, after a search for lower electronic states, which also tries spin in the main method, and in the others if the gap is narrow. A gap is between the last filled and the first empty level there, a defect's included. The smooth cutoff is centred at 570 eV, or 510 eV in HSE06. The cell's size and c/a are free, and it keeps its hexagonal or cubic shape. The cations are in one fixed quasi-random arrangement. Coordinations are Hoppe's effective ones, with their weighted bond lengths. PET-MAD tried each compensating vacancy or guest anion on each site in turn, separately in each stress-free phase. The layered structure is the wurtzite's own cell, relaxed with each column's mean buckling held at zero, so it needn't be a minimum. Rock salt and zinc blende have a quasi-random arrangement of their own. Two cells' levels are lined up by the mean electrostatic potential at their N atoms. There is no vibrational, surface or interface energy.", "known_errors": ["The checks against measurements give mean differences, for r²SCAN+rVV10 unless another method is named. Our marks were set beforehand. A value's is in brackets, and changes between compositions or stresses have to be within 50% of their size, with 80% going the right way.", "The lattice constant a, against AlScN and GaScN films: 0.8% off on 13 values (mark 1%); the changes are 31% off; 9 of 9 go the right way. This met our marks.", "The ratio c/a, against AlScN, AlBN, GaScN and ZnMgO films: 0.9% off on 20 values (mark 1.5%); the changes are 33% off; 12 of 12 go the right way. This met our marks.", "The HSE06 gap, against AlScN, AlBN, AlYN and ZnMgO films: 12% off on 13 values (mark 10%); the changes are 39% off; 7 of 8 go the right way. This missed our marks.", "The dopant's share past which rock salt is lower than wurtzite, against where it first appears in films: 33% off on 4 values (mark 25%). This missed our marks. It's 49% against 35 to 40% in AlScN, 37% against 58% in ZnMgO, and 19% against 30% in AlCrN.", "Other dopants weren't checked, nor the effects of vacancies or strain.", "VASP's r²SCAN+rVV10 differs by 1% on 7 energies (of 339 meV per formula unit on average).", "In undoped crystals, on 33 energies (of 350 meV per formula unit on average), the differences from the RPA are 3% for r²SCAN+rVV10, 5% for r²SCAN, 9% for PBEsol, 6% for LDA and 4% for HSE06.", "A doped cell's stress-free phases are searched twice, the second time harder. So a lower form may remain.", "Another quasi-random arrangement of the dopants changed 36 energies between phases by 5% on average, and 27 meV per formula unit at most."], "energy_over_the_wurtzite_phase_meV_per_formula_unit": {"layered hexagonal (held flat)": {"r²SCAN+rVV10": 245.8, "r²SCAN": 256.5, "PBEsol": 227.6, "LDA": 230.6, "HSE06": 255.2, "methods_agree_on_the_sign": "yes"}, "rock salt": {"r²SCAN+rVV10": 386.5, "r²SCAN": 440.2, "PBEsol": 365.5, "LDA": 359.5, "HSE06": 449.3, "methods_agree_on_the_sign": "yes"}, "zinc blende": {"r²SCAN+rVV10": 66.0, "r²SCAN": 64.6, "PBEsol": 60.6, "LDA": 63.0, "HSE06": 68.8, "methods_agree_on_the_sign": "yes"}}, "lowest_of_these": {"r²SCAN+rVV10": "wurtzite", "r²SCAN": "wurtzite", "PBEsol": "wurtzite", "LDA": "wurtzite", "HSE06": "wurtzite"}, "changes": {"from": "GaN with Sc on 25% of the cation sites, stress-free", "the layered hexagonal (held flat) phase's energy over the wurtzite phase's, in meV per formula unit": {"r²SCAN+rVV10": -22.4, "r²SCAN": -22.3, "PBEsol": -20.7, "LDA": -21.5, "HSE06": -20.9, "methods_agree_on_the_sign": "yes"}, "the rock salt phase's energy over the wurtzite phase's, in meV per formula unit": {"r²SCAN+rVV10": -85.9, "r²SCAN": -88.6, "PBEsol": -81.3, "LDA": -84.1, "HSE06": -87.5, "methods_agree_on_the_sign": "yes"}, "the zinc blende phase's energy over the wurtzite phase's, in meV per formula unit": {"r²SCAN+rVV10": 14.1, "r²SCAN": 13.0, "PBEsol": 13.8, "LDA": 15.9, "HSE06": 12.2, "methods_agree_on_the_sign": "yes"}, "the wurtzite phase's gap, in eV": {"r²SCAN+rVV10": -1.46, "r²SCAN": -1.41, "PBEsol": -1.22, "LDA": -1.41, "HSE06": -1.55, "methods_agree_on_the_sign": "yes"}, "the wurtzite phase's last filled and first empty levels, in eV": {"HSE06": [0.65, -0.9]}}, "phases": {"wurtzite": {"search": "PET-MAD relaxed 171 starts, of which 165 kept this phase, and r²SCAN+rVV10 refined 6.", "r²SCAN+rVV10": {"a_A": 3.271, "c_A": 5.208, "c_over_a": 1.592, "mean_u": 0.3896, "least_and_most_buckling_of_a_column_A": [0.06, 0.69], "volume_per_cation_site_A3": 24.13, "by_element": {"Ga": {"coordination": 3.9, "bond_A": 1.95, "bader_charge_e": 1.64}, "Sc": {"coordination": 3.9, "bond_A": 2.075, "bader_charge_e": 1.89}, "N": {"coordination": 3.8, "bond_A": 1.974, "bader_charge_e": -1.71}}}, "r²SCAN": {"a_A": 3.278, "c_A": 5.223}, "PBEsol": {"a_A": 3.273, "c_A": 5.213}, "LDA": {"a_A": 3.243, "c_A": 5.165}, "gap_eV": {"r²SCAN+rVV10": 1.37, "r²SCAN": 1.42, "PBEsol": 1.16, "LDA": 1.18, "HSE06": 2.11}, "lowest_sites_found": [{"what": "cation vacancy", "bonded_sites": ["N", "N", "N", "vacancy"], "nearest_vacancy_A": 2.0}, {"what": "anion vacancy", "bonded_sites": ["Ga", "Ga", "Sc", "vacancy"], "nearest_vacancy_A": 2.0}]}, "layered hexagonal (held flat)": {"r²SCAN+rVV10": {"a_A": 3.415, "c_A": 4.58, "c_over_a": 1.341, "mean_u": 0.5, "least_and_most_buckling_of_a_column_A": [0.0, 0.0], "volume_per_cation_site_A3": 23.13, "by_element": {"Ga": {"coordination": 3.9, "bond_A": 1.978, "bader_charge_e": 1.67}, "Sc": {"coordination": 4.4, "bond_A": 2.105, "bader_charge_e": 1.89}, "N": {"coordination": 3.9, "bond_A": 2.006, "bader_charge_e": -1.73}}}, "r²SCAN": {"a_A": 3.419, "c_A": 4.607}, "PBEsol": {"a_A": 3.419, "c_A": 4.577}, "LDA": {"a_A": 3.389, "c_A": 4.528}, "gap_eV": {"r²SCAN+rVV10": 1.04, "r²SCAN": 1.09, "PBEsol": 0.82, "LDA": 0.84, "HSE06": 1.69}, "last_filled_and_first_empty_levels'_shifts_from_the_wurtzite_phase_eV": {"HSE06": [0.19, -0.23]}}, "rock salt": {"search": "PET-MAD relaxed 171 starts, of which 171 kept this phase, and r²SCAN+rVV10 refined 18.", "r²SCAN+rVV10": {"a_A": 4.297, "volume_per_cation_site_A3": 19.84, "by_element": {"Ga": {"coordination": 5.6, "bond_A": 2.107, "bader_charge_e": 1.7}, "Sc": {"coordination": 5.9, "bond_A": 2.198, "bader_charge_e": 1.93}, "N": {"coordination": 5.7, "bond_A": 2.128, "bader_charge_e": -1.75}}}, "r²SCAN": {"a_A": 4.307}, "PBEsol": {"a_A": 4.299}, "LDA": {"a_A": 4.261}, "gap_eV": {"r²SCAN+rVV10": 1.67, "r²SCAN": 1.72, "PBEsol": 1.33, "LDA": 1.4, "HSE06": 2.31}, "last_filled_and_first_empty_levels'_shifts_from_the_wurtzite_phase_eV": {"HSE06": [-0.08, 0.12]}, "lowest_sites_found": [{"what": "cation vacancy", "bonded_sites": ["N", "N", "N", "N", "N", "N"], "nearest_vacancy_A": 4.8}, {"what": "anion vacancy", "bonded_sites": ["Ga", "Ga", "Ga", "Ga", "Ga", "Ga"], "nearest_vacancy_A": 4.8}]}, "zinc blende": {"search": "PET-MAD relaxed 171 starts, of which 171 kept this phase, and r²SCAN+rVV10 refined 14.", "r²SCAN+rVV10": {"a_A": 4.599, "volume_per_cation_site_A3": 24.31, "by_element": {"Ga": {"coordination": 3.9, "bond_A": 1.95, "bader_charge_e": 1.62}, "Sc": {"coordination": 3.9, "bond_A": 2.068, "bader_charge_e": 1.88}, "N": {"coordination": 3.8, "bond_A": 1.974, "bader_charge_e": -1.68}}}, "r²SCAN": {"a_A": 4.609}, "PBEsol": {"a_A": 4.601}, "LDA": {"a_A": 4.559}, "gap_eV": {"r²SCAN+rVV10": 0.98, "r²SCAN": 1.04, "PBEsol": 0.78, "LDA": 0.77, "HSE06": 1.75}, "last_filled_and_first_empty_levels'_shifts_from_the_wurtzite_phase_eV": {"HSE06": [0.27, -0.09]}, "lowest_sites_found": [{"what": "cation vacancy", "bonded_sites": ["N", "N", "N", "vacancy"], "nearest_vacancy_A": 2.0}, {"what": "anion vacancy", "bonded_sites": ["Ga", "Ga", "Ga", "vacancy"], "nearest_vacancy_A": 2.0}]}}, "r²SCAN+rVV10_structure_of_the_wurtzite_phase": {"cell_A": [[9.812, 0.0, 0.0], [0.0, 11.33, 0.0], [0.0, 0.0, 10.416]], "fractional_positions": {"Ga": "0.0008 0.0032 0.0007; 0.1642 0.2502 0.0013; 0.9953 0.1596 0.2523; 0.1261 0.3943 0.2620; 0.9963 0.0000 0.5039; 0.1588 0.2480 0.5024; 0.9955 0.1684 0.7526; 0.1513 0.4127 0.7505; 0.9988 0.4988 0.0004; 0.0031 0.6682 0.2562; 0.1616 0.9157 0.2573; 0.9907 0.4996 0.5035; 0.1600 0.7508 0.5034; 0.9949 0.6654 0.7497; 0.1620 0.9200 0.7503; 0.3371 0.1717 0.2600; 0.5075 0.2498 0.5019; 0.3360 0.4967 0.9312; 0.5048 0.7514 0.9996; 0.5061 0.9218 0.2565; 0.5116 0.7505 0.5033; 0.5067 0.9166 0.7485; 0.8361 0.2484 0.0017; 0.6654 0.1611 0.2545; 0.6742 0.9992 0.5039; 0.8330 0.2502 0.5032; 0.6760 0.1634 0.7515; 0.8379 0.4171 0.7566; 0.6654 0.5065 0.9996; 0.8387 0.7498 0.0010; 0.8397 0.9166 0.2544; 0.6750 0.5033 0.5071; 0.8354 0.7514 0.5041; 0.6783 0.6724 0.7537; 0.8407 0.9162 0.7513", "Sc": "0.1573 0.7513 0.0001; 0.3330 0.0035 0.0109; 0.5039 0.2574 0.0048; 0.3345 0.9959 0.4865; 0.3303 0.1626 0.7430; 0.5157 0.4140 0.7242; 0.3389 0.6649 0.2441; 0.3269 0.4980 0.5106; 0.3350 0.6803 0.7474; 0.6737 0.9977 0.9989; 0.8153 0.4153 0.2428; 0.6703 0.6736 0.2468", "N": "0.0027 0.9994 0.1901; 0.1643 0.2456 0.1917; 0.9971 0.1641 0.4404; 0.1517 0.4122 0.4385; 0.0001 0.0052 0.6911; 0.1526 0.2541 0.6875; 0.0003 0.1683 0.9412; 0.1621 0.4148 0.9409; 0.0094 0.5051 0.1883; 0.1661 0.7519 0.1996; 0.9986 0.6634 0.4437; 0.1516 0.9113 0.4429; 0.9982 0.5014 0.6905; 0.1530 0.7556 0.6929; 0.9905 0.6576 0.9360; 0.1611 0.9233 0.9379; 0.3301 0.9999 0.2178; 0.5014 0.2271 0.1941; 0.3314 0.1788 0.4502; 0.5063 0.4191 0.4986; 0.3342 0.9854 0.6884; 0.5119 0.2342 0.6920; 0.3258 0.1731 0.9415; 0.5077 0.4279 0.9298; 0.4946 0.7638 0.1868; 0.3355 0.6741 0.4474; 0.5170 0.9119 0.4427; 0.3197 0.5005 0.7151; 0.5173 0.7534 0.6897; 0.3376 0.6641 0.9536; 0.4988 0.9112 0.9358; 0.6739 0.9949 0.1991; 0.8334 0.2378 0.1890; 0.6709 0.1643 0.4442; 0.8319 0.4148 0.4440; 0.6750 0.9981 0.6939; 0.8351 0.2527 0.6917; 0.6781 0.1693 0.9365; 0.8348 0.4152 0.9467; 0.6604 0.5109 0.1809; 0.8512 0.7560 0.1880; 0.6734 0.6659 0.4475; 0.8366 0.9155 0.4430; 0.6910 0.5120 0.6956; 0.8389 0.7544 0.6907; 0.6712 0.6731 0.9426; 0.8480 0.9112 0.9378"}}, "run_times": ["one phase's search with PET-MAD, and its r²SCAN+rVV10 relaxations in our DFT code, 6 runs (94 atoms): 567 to 2,433 s each on 8 vCPUs (AMD EPYC, Intel Xeon).", "one route's r²SCAN+rVV10 relaxations and elastic bands in our DFT code, with starts and steps from PET-MAD (94 atoms): 514 s on 8 vCPUs (AMD EPYC).", "r²SCAN+rVV10 single points in our DFT code, with a search for lower electronic states and Bader charges (94 atoms): 1,129 s on 8 vCPUs (AMD EPYC 9755).", "the phases, bands and saddle relaxed again in r²SCAN, in our DFT code, with steps from PET-MAD (94 atoms): 1,654 s on 8 vCPUs (Intel Xeon).", "r²SCAN single points in our DFT code, with a search for lower electronic states (94 atoms): 1,116 s on 8 vCPUs (Intel Xeon).", "the phases, bands and saddle relaxed again in PBEsol, in our DFT code, with steps from PET-MAD (94 atoms): 501 s on 8 vCPUs (Intel Xeon).", "PBEsol single points in our DFT code, with a search for lower electronic states (94 atoms): 190 s on 8 vCPUs (Intel Xeon).", "the phases, bands and saddle relaxed again in LDA, in our DFT code, with steps from PET-MAD (94 atoms): 377 s on 8 vCPUs (AMD EPYC).", "LDA single points in our DFT code, with a search for lower electronic states (94 atoms): 117 s on 8 vCPUs (Intel Xeon).", "HSE06 single points in our DFT code, with a search for lower electronic states (94 atoms): 122 s on one H100."]}